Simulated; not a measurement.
{"formula": "Rb2CaCeS4", "space_group": "P2/m", "property": "orbital make-up of the electronic states", "method": {"name": "r²SCAN+rVV10, with Löwdin's projections of the states", "program": "our DFT code", "known_error": "In our tests on 61 crystals, our DFT code and VASP agreed within 0.05 eV on a centre and 1 point on a share nine times in ten, but another choice of orbitals often changes a share by 10 to 60% of itself, and typically moves a centre by 0.1 eV, or by 0.3 for an early metal's d and 0.7 for a metal's p."}, "notes": ["Our DFT code projects the states on free atoms' orbitals, made orthogonal by Löwdin's method, and our own script averages over energy, so counts and shares are approximate.", "A shell's centre is the mean energy of the middle 80% of its filled states, over all its element's atoms, and its marks are the means around their 10% and 90% points. Its count includes its share of the bonds, so a formally empty shell has one too.", "Energies are from the valence-band top, and states are counted down to −12 eV, or −17 for Rb 4p, Ce 5d and S 3p. A shell may have gaps between its marks, so its centre is a mean and needn't be a level. Weight in a distant band can pull a mark far out, and the centre too.", "The shares of the highest filled and the lowest empty state are means over any states that are degenerate with them. Those within 0.3 eV can differ, since a flatter band nearby can outweigh that state.", "The rest of the states lies in shells that aren't named, such as most elements' outer s, or in no orbital, as between the atoms. Most metals' empty p shells aren't projected on, so their neighbours' counts and shares take in part of that weight.", "The empty d shell of Ca is projected on for the shares, and not for the counts.", "The d shells of Ca and Ce are wide enough to take in part of the neighbours' states, so their weight in the filled states can be too high.", "These states are calculated without spin–orbit coupling, which would split Ce 4f and Rb 4p.", "The remaining notes are on the crystal's structure and ground state.", "r²SCAN leaves the 4f electron of trivalent Ce at the Fermi level, which can make an insulator a metal. A partly filled 4f shell has several states in r²SCAN, and a calculation can end in one that is up to 0.1 eV per atom above the lowest.", "The gap in r²SCAN+rVV10 is typically 20 to 30% too narrow, by our tests."], "caution": "The crystal's structure or ground state is in some doubt; see the notes after the results.", "structure": {"cell": {"a": 7.096, "b": 4.169, "c": 7.936, "beta": 107.49}, "sites": [["Rb", "1a", 0, 0, 0], ["Rb", "1e", 0.5, 0.5, 0], ["Ca", "1f", 0, 0.5, 0.5], ["Ce", "1g", 0.5, 0, 0.5], ["S", "2m", 0.2464, 0, 0.6939], ["S", "2n", 0.2782, 0.5, 0.3054]], "relaxed_in": "r²SCAN+rVV10", "starting_structure": "a calculated one from the Alexandria database"}, "values": {"filled_shells": {"Rb 4p": {"electrons_per_atom": 6.0, "centre_eV": -10.06, "lower_mark_eV": -10.8, "upper_mark_eV": -9.6}, "Ce 5d": {"electrons_per_atom": 2.1, "centre_eV": null, "lower_mark_eV": null, "upper_mark_eV": -1.1}, "Ce 4f": {"electrons_per_atom": 1.0, "centre_eV": -0.67, "lower_mark_eV": -1.4, "upper_mark_eV": -0.3}, "S 3p": {"electrons_per_atom": 5.0, "centre_eV": -1.18, "lower_mark_eV": -2.2, "upper_mark_eV": -0.4}}, "shares_within_0.3_eV_of_the_valence_band_top_percent": {"S 3p": 87, "Ce 4f": 8, "Ca 3d": 1, "Ce 5d": 1, "the rest": 3}, "shares_within_0.3_eV_of_the_conduction_band_bottom_percent": {"Ce 4f": 97, "S 3p": 2, "the rest": 1}, "shares_of_the_highest_filled_state_percent": {"S 3p": 96, "Ce 5d": 1, "the rest": 3}, "shares_of_the_lowest_empty_state_percent": {"Ce 4f": 99, "the rest": 1}}, "ground_state": {"method": "r²SCAN+rVV10", "program": "our DFT code", "energy_above_hull_meV_per_atom": 4, "magnetic_order": "none"}, "notes_on_the_results": {"notes": ["Part of Ce 5d lies far down, among the s bands, which pull its lower mark down to −11.1 eV, and can pull its centre too, which comes out at −2.95 eV, so neither is given as a value.", "The highest energy at which Rb 4p holds most of the states is −9.33 eV, and the next band begins 6.60 eV above that.", "The remaining notes are on the crystal's structure and ground state.", "Its Ce comes out tetravalent, with no moment, which is doubtful in a compound without N, O, F or Cl: in our tests Ce was trivalent in all 30 such compounds that had a gap and a measured structure, though most of their formulas ask for that. So the real crystal, if it exists, may have moments on Ce, and then a narrower gap or none, whatever the method's usual error."]}, "run_times": {"this_property": ["Our DFT code, r²SCAN+rVV10 single point with density of states, 2 runs (8 atoms, 96 k-points, 832-point k-mesh for the density of states): 16 to 20 s each on 16 vCPUs (AMD EPYC).", "Of these, the runs added for the analysis of the shells (methods run: r²SCAN+rVV10) used 4.3 vCPU-minutes.", "Of these, the runs added for the analysis of the band edges (methods run: r²SCAN+rVV10) used 5.3 vCPU-minutes.", "A calculation may also rest on runs that weren't added for it."]}}